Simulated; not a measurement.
{"material": "amorphous Si₆₇B₂₈Li₅ oxide", "family": "silicate glasses and oxynitrides", "design": {"base": "Si", "second": "B", "second_percent": 28, "third": "Li", "third_percent": 5, "fourth": null, "fourth_percent": 0, "nitrogen": 0}, "nominal_atomic_percent": {"B": 10.05, "Li": 1.8, "O": 64.09, "Si": 24.06}, "method": "One cell of this glass, which learned potentials quenched from the melt and DFT then relaxed. One cell's values scatter about the glass's. Springs kept the hot anions from pairing. So fast a quench leaves more disorder than a real glass has, and the composition may really crystallise or unmix. VASP then calculated the cells in r²SCAN+rVV10 at one k-point, without spin. A cell counts as relaxed if no force is over 0.15 eV/Å. A learned potential proposes how the ions follow a strain or a field, and directions in which it slides are pinned. That can leave one cell's modulus a fifth too high. The moduli are Voigt's averages, an upper bound. Neighbours are counted within 1.32 times the cation's usual distance to its three nearest anions, and their means are over the cations. The mean bond length averages each kind of bond's median. The formation energy is from the elements' crystals and molecules, whose runs had their own cutoff and k-meshes, with no correction. The electrons' responses are plain r²SCAN's. The spectrum is of independent electrons on a finer mesh, with the empty bands raised by HSE06's shift. Tauc's line is fitted where α is 30,000 to 200,000 per cm, and no gap is given where it ends well below the cells' lowest transitions. The index is at 633 nm, from ε∞ in a finite field, with that spectrum's dispersion.", "check_against_measurements": {"summary": "Against measurements on dense films and bulk glasses of oxides and oxynitrides, this method's mean error, and its root-mean-square error in a change, were: density 1% low and 5% (45 cases); Young's modulus 18% low and 21% (29 cases); index 1% high and 3% (34 cases); dielectric constant κ 3% low and 37% (76 cases); Tauc gap 13% low and 23% (31 cases, and 1 with no value). Over amorphous materials of all sorts, they were 1% high and 2% for 50 bond lengths, and 1% high and 13% for 53 coordination numbers. No formation energy or thermal conductivity was compared.", "properties": {"density": {"bar": "met", "least_change_taken_as_resolved": "12%"}, "Young's modulus": {"bar": "missed, with an error in a change of 21% (23% among films), against a bar of 11% and 64% for predicting no change", "least_change_taken_as_resolved": "26%"}, "refractive index": {"bar": "missed, with an error in a change of 4.1% among films, against a bar of 3.5% and 19% for predicting no change", "least_change_taken_as_resolved": "7%"}, "dielectric constant κ": {"bar": "missed, with an error in a change of 37% (45% among films), against a bar of 15% and 90% for predicting no change", "least_change_taken_as_resolved": "57%"}, "Tauc gap": {"bar": "missed, with an error in a change of 23%, against a bar of 9% and 39% for predicting no change", "least_change_taken_as_resolved": "26%"}, "mean bond length": {"bar": "missed, with an error in a change of 2.7% among films, against a bar of 2% and 22% for predicting no change", "least_change_taken_as_resolved": "4%"}, "mean coordination number": {"bar": "missed, with an error in a change of 13% (15% among films), against a bar of 10% and 69% for predicting no change", "least_change_taken_as_resolved": "17%"}}}, "atoms_in_the_cell": {"B": 10, "Li": 2, "O": 64, "Si": 24}, "density_g_per_cm3": 2.119, "youngs_modulus_gpa": 50.043, "mean_coordination": 3.694, "mean_bond_length_angstrom": 1.584, "formation_energy_ev_per_atom": -2.847, "static_dielectric_constant": 3.847, "refractive_index": 1.467, "tauc_gap_ev": 7.761, "bulk_modulus_gpa": 25.727, "shear_modulus_gpa": 21.28, "electronic_dielectric_constant": 2.129, "hse06_gap_between_levels_at_gamma_ev": 5.512, "failures": [], "structure_from_the_learned_potential": {"cubic_cell_side_angstrom": 11.279, "positions_angstrom": {"B": [[4.995, 1.334, 4.653], [5.727, 2.907, 2.736], [0.404, 3.466, 7.795], [2.547, 11.182, 2.358], [3.115, 2.397, 5.774], [1.027, 1.472, 6.724], [8.455, 7.962, 2.179], [10.906, 7.152, 9.702], [1.453, 1.23, 0.597], [5.33, 5.884, 4.425]], "Li": [[7.78, 0.928, 0.77], [5.236, 9.691, 5.277]], "O": [[9.733, 9.086, 5.703], [0.564, 8.934, 7.249], [5.935, 3.189, 7.1], [0.419, 6.212, 9.118], [7.377, 7.666, 8.026], [2.923, 9.866, 7.925], [2.57, 10.062, 3.111], [7.958, 5.416, 9.217], [0.744, 9.042, 4.581], [8.109, 10.488, 3.891], [2.584, 5.444, 1.735], [1.168, 0.124, 6.776], [0.442, 1.24, 10.962], [5.76, 9.398, 3.244], [11.162, 4.407, 6.982], [5.385, 9.271, 7.314], [9.405, 8.126, 1.247], [4.839, 10.039, 9.747], [9.093, 5.986, 6.905], [7.077, 0.115, 10.258], [4.46, 5.328, 7.78], [9.636, 0.308, 9.479], [3.931, 1.324, 5.519], [0.085, 7.772, 10.826], [9.687, 7.429, 9.151], [0.18, 2.118, 7.564], [8.731, 7.999, 3.541], [1.182, 3.765, 8.872], [6.905, 3.528, 2.68], [8.52, 2.528, 0.721], [9.084, 4.688, 2.276], [1.494, 0.19, 1.517], [5.748, 0.182, 4.613], [0.395, 3.796, 2.517], [6.063, 6.948, 3.995], [0.021, 6.855, 5.855], [0.633, 8.77, 1.911], [1.767, 2.221, 5.854], [10.536, 10.188, 0.169], [2.431, 7.475, 3.419], [5.732, 5.227, 5.533], [4.168, 5.532, 3.791], [7.178, 7.786, 1.727], [10.178, 4.9, 4.624], [7.805, 10.289, 7.981], [7.276, 4.882, 0.452], [6.342, 3.424, 9.691], [4.861, 2.92, 1.649], [5.271, 2.445, 3.948], [3.581, 3.651, 6.01], [7.216, 8.938, 5.704], [7.767, 1.659, 8.235], [0.782, 10.549, 9.304], [5.261, 1.218, 8.758], [0.791, 4.77, 0.011], [3.633, 0.718, 2.416], [2.896, 5.51, 9.885], [5.506, 5.891, 10.12], [0.017, 6.098, 2.323], [3.993, 7.67, 8.917], [4.675, 0.846, 0.003], [6.61, 0.449, 2.036], [2.486, 2.137, 0.552], [4.546, 7.344, 1.903]], "Si": [[10.427, 5.517, 6.098], [8.486, 9.128, 4.682], [1.035, 5.012, 1.582], [5.875, 7.878, 2.669], [5.439, 0.229, 10.043], [10.461, 4.839, 3.039], [6.339, 2.411, 8.44], [10.979, 11.232, 10.303], [8.562, 6.594, 8.314], [6.786, 4.897, 10.223], [8.121, 0.26, 8.978], [7.017, 9.05, 7.31], [6.601, 10.859, 3.307], [1.549, 8.807, 3.22], [10.812, 8.708, 0.749], [4.22, 6.091, 9.178], [3.42, 6.442, 2.673], [4.916, 4.336, 6.597], [3.954, 1.703, 1.153], [7.991, 3.788, 1.459], [1.347, 10.209, 7.84], [1.351, 5.073, 9.808], [4.254, 9.191, 8.507], [11.225, 8.46, 5.839]]}}, "structure_relaxed_by_dft": {"cubic_cell_side_angstrom": 11.256, "positions_angstrom": {"B": [[4.977, 1.347, 4.666], [5.736, 2.931, 2.766], [0.305, 3.402, 7.777], [2.558, 11.161, 2.386], [3.104, 2.433, 5.793], [0.992, 1.46, 6.716], [8.474, 7.946, 2.177], [10.88, 7.109, 9.651], [1.458, 1.239, 0.621], [5.384, 5.853, 4.365]], "Li": [[7.77, 0.932, 0.783], [5.188, 9.671, 5.271]], "O": [[9.702, 9.058, 5.711], [0.575, 8.906, 7.221], [5.925, 3.182, 7.091], [0.413, 6.164, 9.064], [7.331, 7.651, 8.016], [2.911, 9.864, 7.921], [2.573, 10.045, 3.156], [7.904, 5.38, 9.177], [0.711, 8.95, 4.536], [8.09, 10.471, 3.879], [2.604, 5.426, 1.694], [1.171, 0.115, 6.718], [0.444, 1.252, 10.962], [5.751, 9.392, 3.217], [11.025, 4.349, 6.982], [5.359, 9.271, 7.322], [9.458, 8.088, 1.279], [4.804, 10.018, 9.769], [9.007, 5.974, 6.854], [7.042, 0.119, 10.263], [4.526, 5.384, 7.72], [9.598, 0.315, 9.506], [3.894, 1.346, 5.512], [0.1, 7.737, 10.765], [9.652, 7.38, 9.11], [0.076, 2.054, 7.529], [8.715, 7.981, 3.547], [1.113, 3.693, 8.838], [6.916, 3.555, 2.699], [8.496, 2.539, 0.702], [9.092, 4.707, 2.231], [1.52, 0.18, 1.52], [5.719, 0.18, 4.622], [0.413, 3.775, 2.497], [6.092, 6.939, 3.943], [11.254, 6.809, 5.879], [0.737, 8.714, 1.853], [1.756, 2.293, 5.942], [10.554, 10.152, 0.175], [2.494, 7.441, 3.419], [5.785, 5.201, 5.478], [4.23, 5.482, 3.718], [7.2, 7.812, 1.694], [10.157, 4.884, 4.592], [7.788, 10.27, 7.983], [7.244, 4.893, 0.461], [6.282, 3.411, 9.697], [4.861, 2.945, 1.68], [5.293, 2.46, 3.979], [3.594, 3.687, 5.994], [7.181, 8.94, 5.698], [7.74, 1.663, 8.244], [0.767, 10.563, 9.261], [5.231, 1.206, 8.745], [0.793, 4.747, 11.244], [3.637, 0.738, 2.456], [2.886, 5.424, 9.776], [5.468, 5.884, 10.115], [0.055, 6.085, 2.307], [3.947, 7.661, 8.917], [4.637, 0.87, 0.022], [6.571, 0.504, 2.055], [2.473, 2.176, 0.607], [4.568, 7.327, 1.851]], "Si": [[10.354, 5.481, 6.081], [8.46, 9.113, 4.682], [1.056, 4.984, 1.555], [5.886, 7.88, 2.626], [5.405, 0.237, 10.049], [10.46, 4.829, 3.012], [6.307, 2.408, 8.438], [10.962, 11.222, 10.295], [8.507, 6.565, 8.282], [6.746, 4.886, 10.21], [8.094, 0.265, 8.985], [6.988, 9.041, 7.306], [6.58, 10.858, 3.308], [1.584, 8.758, 3.209], [10.844, 8.666, 0.733], [4.209, 6.08, 9.138], [3.457, 6.41, 2.633], [4.948, 4.352, 6.56], [3.949, 1.73, 1.191], [7.979, 3.801, 1.454], [1.336, 10.196, 7.806], [1.333, 5.012, 9.747], [4.228, 9.181, 8.515], [11.189, 8.412, 5.828]]}}, "run_times": ["melt and quench on the learned potential PET-MAD-S 1.6 (with VASP's single points, to correct its pressure), 6 runs (100 to 104 atoms): 5,326 to 6,188 s each on 4 vCPUs (AMD EPYC).", "r²SCAN+rVV10 relaxation in VASP, 6 runs (100 to 104 atoms): 149 to 527 s each on 16 vCPUs (AMD EPYC, Intel Xeon).", "r²SCAN response to a field in VASP, 4 runs (100 atoms): 741 to 1,072 s each on 16 vCPUs (AMD EPYC, Intel Xeon).", "r²SCAN response to a field in VASP (again, by damped steps, as the Born charges had missed their sum rule), 3 runs (100 atoms): 1,053 to 2,318 s each on 16 vCPUs (AMD EPYC, Intel Xeon).", "r²SCAN+rVV10 force constants in VASP, 4 runs (100 atoms): 359 to 1,148 s each on 16 vCPUs (AMD EPYC, Intel Xeon).", "r²SCAN+rVV10 elastic constants in VASP, 6 runs (100 to 104 atoms): 627 to 1,037 s each on 16 vCPUs (Intel Xeon).", "HSE06 levels in VASP, 4 runs (100 atoms): 57 to 182 s each on 16 vCPUs (AMD EPYC, Intel Xeon).", "r²SCAN optical spectrum in VASP, 4 runs (100 atoms): 354 to 514 s each on 16 vCPUs (AMD EPYC, Intel Xeon)."]}